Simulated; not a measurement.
{"formula": "Ba2Cr3As2O2", "space_group": "I4/mmm", "property": "vacancy", "of": {"defect": "O vacancy", "charge": 0}, "method": {"name": "r²SCAN supercell, relaxed in a fixed cell", "program": "dft", "known_error": "In 25 pure metals the vacancy's energy was 0.3 eV from the measured one on average and up to 1.1 eV off, and O's in twelve oxides 0.8 eV and up to 1.9; no alloy or metallic compound was checked, and of magnetic compounds only two oxides, whose O vacancies were 0.3 and 0.9 eV too high."}, "notes": ["It is in an antiferromagnetic supercell of 90 atoms that repeats every 9.1 Å.", "In the compound the chemical potential of O is at most its element's, and wherever it is lower, the vacancy costs less by as much.", "The remaining notes are on the crystal's structure and ground state.", "r²SCAN can give a metal moments that are too large, or that the real one lacks, and can choose the wrong order.", "r²SCAN's large moments on Cr made several metals' volumes over 5% too large in our tests.", "r²SCAN puts the magnetic metals Cr, Fe and Co too low in energy beside many of their compounds, so this crystal's energy above the hull may be too high."], "values": {"formation_energy_with_its_atom_put_in_its_element_eV": 5.29, "the_same_with_no_atom_moved_eV": 5.68, "element_as": "O₂ molecules", "change_of_net_moment_muB": 1.3}, "structure": {"cell": {"a": 4.089, "c": 20.642}, "sites": [["Ba", "4e", 0, 0, 0.4109], ["Cr", "2a", 0, 0, 0], ["Cr", "4d", 0, 0.5, 0.25], ["As", "4e", 0, 0, 0.1768], ["O", "4c", 0, 0.5, 0]], "relaxed_in": "r²SCAN", "starting_structure": "a calculated one from the Open Quantum Materials Database"}, "ground_state": {"method": "r²SCAN", "program": "dft", "energy_above_hull_meV_per_atom": 17, "magnetic_order": "antiferromagnetic"}, "notes_on_the_results": {"notes": ["A magnetic order or a slight distortion makes its O atoms unlike, and this is the cheapest that was calculated.", "Relaxing moves the nearest atoms: 2 Cr by 0.10 Å outwards.", "A learned potential (PET-OMat) gave DFT its first guesses, and found no other low minimum by pushing the atoms around this vacancy. Also relaxed: another O, 0.04 eV higher (its largest move is Cr's 0.11 Å)."]}, "run_times": {"this_property": ["The learned potential PET-OMat, relaxations of a supercell with a vacancy (89 atoms, 2 defect positions): 35 s on 16 vCPUs (Intel Xeon).", "r²SCAN relaxation in a fixed cell, 3 runs (12 k-points, spin-polarised): from 3.1 min (90 atoms, 4 steps) to 5.3 min (89 atoms, 5 steps) on 16 vCPUs (Intel Xeon), summing to 12 min.", "r²SCAN single point, 4 runs (spin-polarised): from 52 s (18 atoms, 500 k-points) to 17 min (89 atoms, 100 k-points) on 16 vCPUs, summing to 22 min.", "r²SCAN single point (18 atoms, 60 k-points, spin-polarised): 50 s on 4 vCPUs (Intel Xeon).", "r²SCAN single point (89 atoms, 100 k-points, spin-polarised): 10 min on 32 vCPUs (Intel Xeon).", "Together these used 15 vCPU-hours.", "Its runs, timed or not, include those on the perfect crystal, but not any shared ones behind its element's energy."]}}